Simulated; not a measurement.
{"formula": "KSrAsO4·8H2O", "space_group": "I4_1md", "property": "dielectric response", "method": {"name": "r²SCAN perturbation theory, at 0 K", "program": "dft"}, "notes": ["Harmonic stretches of bonds to H lie several per cent above the real ones.", "Any group that turns in the real crystal, and would add to the static permittivity, is held here in one orientation.", "The indices and the reflectance, at normal incidence, hold well below the gap and above the vibrations, and the polarisability is by Clausius and Mossotti's relation. A single permittivity is a mean over directions, and the single index and the reflectance follow from the mean electronic permittivity. The principal indices are listed lowest first, and the birefringence is their spread.", "Tensors have x along a and y in the plane of a and b, and a Born tensor is that of the atom at its site's listed position, with a row for each direction of the field. An element's sites are numbered in the structure's order.", "The listed frequencies are harmonic, at Γ and transverse, with each degenerate set given once. Stability away from Γ wasn't calculated.", "The static permittivity is for a cell that keeps its shape, so it leaves out any part from a piezoelectric strain.", "The remaining notes are on the crystal's structure and ground state.", "The gap in r²SCAN is typically 20 to 30% too narrow, by our tests."], "structure": {"cell": {"a": 7.108, "c": 23.53}, "sites": [["K", "4a", 0, 0, -0.0002], ["Sr", "4a", 0, 0, 0.1596], ["H", "16c", 0.1095, 0.3543, 0.074], ["H", "16c", 0.1099, 0.1412, 0.3465], ["H", "16c", 0.1696, 0.2289, 0.6759], ["H", "16c", 0.1743, 0.2929, 0.7385], ["As", "4a", 0, 0, 0.5828], ["O", "8b", 0, 0.1981, 0.623], ["O", "8b", 0, 0.219, 0.3375], ["O", "8b", 0, 0.2831, 0.0872], ["O", "8b", 0, 0.3013, 0.7929], ["O", "16c", 0.2313, 0.2576, 0.4559]], "relaxed_in": "r²SCAN", "starting_structure": "a calculated one from the Materials Project"}, "values": {"static_permittivity": 5.02, "electronic_permittivity": 2.31, "ionic_permittivity": 2.71, "refractive_index": 1.52, "principal_refractive_indices": [1.508, 1.525, 1.525], "birefringence": 0.017, "reflectance_below_the_gap": 0.043, "electronic_polarisability_Å3_per_formula_unit": 21.5, "static_permittivity_tensor": [[4.97, 0, 0], [0, 4.97, 0], [0, 0, 5.14]], "electronic_permittivity_tensor": [[2.33, 0, 0], [0, 2.33, 0], [0, 0, 2.28]], "born_charges_e": [{"site": "K", "mean": 1.16, "tensor": [[1.17, 0, 0], [0, 1.16, 0], [0, 0, 1.15]]}, {"site": "Sr", "mean": 2.38, "tensor": [[2.62, 0, 0], [0, 2.31, 0], [0, 0, 2.2]]}, {"site": "H1", "mean": 0.56, "tensor": [[0.89, 0.34, -0.22], [0.29, 0.48, -0.06], [-0.16, -0.04, 0.32]]}, {"site": "H2", "mean": 0.57, "tensor": [[0.93, -0.38, 0.18], [-0.32, 0.47, -0.06], [0.08, -0.02, 0.31]]}, {"site": "H3", "mean": 0.61, "tensor": [[0.57, 0.13, 0.42], [0.22, 0.37, 0.25], [0.47, 0.16, 0.88]]}, {"site": "H4", "mean": 0.6, "tensor": [[0.55, -0.11, -0.41], [-0.16, 0.31, 0.14], [-0.47, 0.09, 0.94]]}, {"site": "As", "mean": 3.15, "tensor": [[3.18, 0, 0], [0, 3.37, 0], [0, 0, 2.92]]}, {"site": "O1", "mean": -1.76, "tensor": [[-1.41, 0, 0], [0, -2.2, -0.49], [0, -0.52, -1.67]]}, {"site": "O2", "mean": -1.11, "tensor": [[-1.45, 0, 0], [0, -1.04, -0.08], [0, -0.07, -0.85]]}, {"site": "O3", "mean": -1.09, "tensor": [[-1.4, 0, 0], [0, -1.03, 0.13], [0, 0.1, -0.84]]}, {"site": "O4", "mean": -1.74, "tensor": [[-1.42, 0, 0], [0, -2.05, -0.35], [0, -0.39, -1.73]]}, {"site": "O5", "mean": -1.17, "tensor": [[-0.94, 0.09, 0.12], [0.09, -1.1, 0.06], [0.05, 0.04, -1.47]]}], "infrared_active_frequencies_cm-1": [54, 69, 94, 99, 107, 111, 123, 127, 133, 141, 149, 156, 173, 177, 194, 210, 212, 213, 223, 229, 243, 246, 249, 255, 263, 285, 291, 308, 363, 391, 400, 418, 591, 637, 649, 681, 682, 703, 714, 731, 744, 755, 777, 791, 802, 806, 812, 820, 846, 863, 883, 916, 951, 1634, 1652, 1681, 1725, 1729, 1731, 1778, 3301, 3328, 3334, 3343, 3359, 3373, 3384, 3420, 3451, 3473, 3503, 3518], "permittivity_that_each_adds": [0.0, 0.02, 0.36, 0.0, 0.54, 0.13, 0.0, 0.01, 0.0, 0.02, 0.01, 0.15, 0.17, 0.0, 0.0, 0.05, 0.05, 0.16, 0.0, 0.06, 0.01, 0.05, 0.12, 0.01, 0.0, 0.03, 0.0, 0.0, 0.0, 0.04, 0.0, 0.11, 0.02, 0.0, 0.01, 0.04, 0.0, 0.01, 0.0, 0.0, 0.0, 0.0, 0.14, 0.0, 0.04, 0.02, 0.01, 0.07, 0.08, 0.0, 0.0, 0.0, 0.0, 0.0, 0.0, 0.01, 0.0, 0.0, 0.0, 0.0, 0.0, 0.0, 0.03, 0.01, 0.0, 0.01, 0.01, 0.01, 0.0, 0.02, 0.02, 0.0], "other_optical_frequencies_cm-1": [76, 97, 103, 116, 123, 135, 141, 149, 152, 154, 183, 191, 203, 209, 221, 236, 238, 239, 261, 282, 283, 300, 345, 361, 370, 397, 563, 565, 605, 623, 639, 653, 680, 692, 711, 717, 726, 765, 767, 772, 778, 799, 817, 831, 838, 900, 955, 1670, 1670, 1720, 1746, 1768, 3297, 3298, 3332, 3333, 3368, 3398, 3398, 3416, 3444, 3444, 3448, 3537], "highest_polar_longitudinal_frequency_cm-1": 3547}, "ground_state": {"method": "r²SCAN", "program": "dft", "energy_above_hull_meV_per_atom": 0, "magnetic_order": "none"}, "notes_on_the_results": {"notes": ["Of the 2.71 that the ions add to the mean permittivity, 0.54 comes from the vibration at 107 cm⁻¹ (kinetic energy 45% O, 20% As, 20% K and 13% Sr) and 0.36 from that at 94 cm⁻¹ (30% O, 27% As, 27% Sr and 14% K). The polar vibrations' mean frequency, weighted by what each adds and taken over inverse squares, is 146 cm⁻¹.", "The lowest optical vibration's kinetic energy is 44% O, 31% Sr and 20% As, and the highest one's 95% H."], "on_the_method": {"known_error": "In our tests against measurements, in r²SCAN, electronic permittivities of main-group and closed-shell compounds were typically 4% too high (65 crystals), and static ones under 20 were 4% off (85, mostly measured at room temperature), but no tested crystal was molecular or hydrogen-bonded."}}, "run_times": {"this_property": ["r²SCAN DFPT Γ-point phonons, permittivity and Born charges with their ground state (62 atoms, 25 k-points, further k-points of its own for the field's response): 3.0 min on 16 vCPUs (Intel Xeon)."]}}